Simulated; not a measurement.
{"formula": "SrCu2O2", "space_group": "I4_1/amd", "property": "the gap in a hybrid whose exact exchange follows the crystal's screening at every distance", "method": {"name": "a range-separated dielectric-dependent hybrid, starting from the crystal as relaxed in r²SCAN", "program": "dft", "run_in": "DD-RSH-CAM with spin–orbit coupling", "in_general": "DD-RSH-CAM (Chen et al., 2018, Phys. Rev. Materials 2, 073803) has full exact exchange at short range, and at long range a share 1/ε∞, by r²SCAN. Elements beyond Ni bring spin–orbit coupling, except beside some lanthanides. Zero-point motion is omitted. On 37 semiconductors without O or Cu, at measured cells, its mean error was 0.16 eV, and plain HSE06's 0.22. Many oxides' gaps are 0.5 to 1 eV too wide. The DFT code gives the permittivity, the screening and the levels. Our own scripts fit the range, and find the band edges, taking levels between the k-mesh's points from a like hybrid of shorter range.", "caveats": ["In our tests DD-RSH-CAM gives Cu₂O its measured gap, but makes those of CuCl, CuBr and CuI 0.5 to 0.8 eV too wide."]}, "notes": ["The DFT code calculated the crystal as relaxed in r²SCAN, with no atom moved, and made its orbitals self-consistent in the dielectric-dependent hybrid DD-RSH-CAM. Here its share of exact exchange falls from 100% at short range to 18.0% at long range, and the rest is PBE's. The share is half way down when two electrons are 0.36 Å apart.", "In our tests DD-RSH-CAM gives Cu₂O its measured gap, but makes those of CuCl, CuBr and CuI 0.5 to 0.8 eV too wide."], "structure": {"origin_choice": 2, "cell": {"a": 5.459, "c": 9.795}, "sites": [["Sr", "4a", 0, 0.75, 0.125], ["Cu", "8d", 0, 0, 0.5], ["O", "8e", 0, 0.25, 0.1251]], "relaxed_in": "r²SCAN", "starting_structure": "a calculated one from the Materials Project"}, "values": {"band_gap_by_DD-RSH-CAM_in_eV": 4.15, "excess_of_the_least_direct_gap_over_the_band_gap_by_DD-RSH-CAM_in_eV": 0.1, "electronic_permittivity_by_r²SCAN": 5.56, "inverse_range_of_the_screening_in_Å⁻¹": 1.34}, "notes_on_the_results": {"notes": ["The share at long range is the inverse of the electronic permittivity, which by perturbation theory in r²SCAN is 5.56, the mean of the principal values 5.34, 5.67 and 5.67.", "The inverse range, μ = 1.34 Å⁻¹, is fitted to the screening, as calculated at 604 wavevectors in the random-phase approximation on r²SCAN's bands.", "Band gap in DD-RSH-CAM, with spin–orbit coupling: 4.15 eV, indirect, from the zone-boundary point k = (0.5, 0.5, 0) to Γ. The least direct gap is 4.26 eV, at Γ. Without the coupling the band gap is 4.16 eV. Here k is in the reciprocal axes of the conventional cell."]}, "run_times": {"this_calculation": ["r²SCAN DFPT permittivity and Born charges with their ground state (10 atoms, 5×5×5 k-mesh, further k-points of its own for the field's response): 13 s on 16 vCPUs (AMD EPYC).", "RPA@r²SCAN dielectric matrix at one q-point with its ground state (10 atoms, 4 k-points, 1,310 empty bands, 150 eV screening cutoff): 11 s on 16 vCPUs (AMD EPYC).", "DD-RSH-CAM single point (10 atoms, 75 k-points): 26 s on 16 vCPUs (AMD EPYC).", "DD-RSH-CAM's screened stand-in single point with band energies (10 atoms, 75 k-points, bands at 4 k-points): 31 s on 16 vCPUs (AMD EPYC).", "r²SCAN+SOC single point with band energies (10 atoms, 36 k-points, with a search for the band edges over many further k-points): 6 s on 16 vCPUs (AMD EPYC).", "DD-RSH-CAM+SOC single point (10 atoms, 75 k-points): 1.8 min on 16 vCPUs (AMD EPYC).", "DD-RSH-CAM's screened stand-in+SOC single point with band energies (10 atoms, 75 k-points, bands at 1 k-point): 2.0 min on 16 vCPUs (AMD EPYC).", "Together these used 83 vCPU-minutes."]}}